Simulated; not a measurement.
{"formula": "LaCrAsO", "space_group": "P4/nmm", "property": "orbital make-up of the electronic states", "method": {"name": "r²SCAN, with Löwdin's projections of the states", "program": "our DFT code", "known_error": "In our tests on 61 crystals, our DFT code and VASP agreed within 0.05 eV on a centre and 1 point on a share nine times in ten, but another choice of orbitals often changes a share by 10 to 60% of itself, and typically moves a centre by 0.1 eV, or by 0.3 for an early metal's d and 0.7 for a metal's p."}, "notes": ["Our DFT code projects the states on free atoms' orbitals, made orthogonal by Löwdin's method, and our own script averages over energy, so counts and shares are approximate.", "A shell's centre is the mean energy of the middle 80% of its filled states, over all its element's atoms, and its marks are the means around their 10% and 90% points. Its count includes its share of the bonds, so a formally empty shell has one too.", "What a shell has below the lowest energy that is counted, as in the 2s bands of N, O and F, is left out, so its count can be short.", "Energies are from the Fermi level, and states are counted down to −12 eV, or −17 for As 4s. A shell may have gaps between its marks, so its centre is a mean and needn't be a level. Weight in a distant band can pull a mark far out, and the centre too.", "Densities of states are of both spins, and are converged to about 5%, except beside narrow peaks and in dips. Those at the Fermi level are averaged over about 0.1 eV, so beside a steep edge they take in its tail.", "The rest of the states lies in shells that aren't named, such as most elements' outer s, or in no orbital, as between the atoms. Most metals' empty p shells aren't projected on, so their neighbours' counts and shares take in part of that weight.", "The d shell of La is wide enough to take in part of the neighbours' states, so its weight in the filled states and at the Fermi level can be too high.", "The f shell of La is empty in the free atom, so its count is mixed in from other states, and its weight in the filled states and at the Fermi level depends much on the projection.", "The remaining notes are on the crystal's structure and ground state.", "r²SCAN can give a metal moments that are too large, or that the real one lacks, and can choose the wrong order."], "values": {"filled_shells": {"La 5d": {"electrons_per_atom": 1.4, "centre_eV": -3.94, "lower_mark_eV": -6.1, "upper_mark_eV": -1.7}, "La 4f": {"electrons_per_atom": 0.2, "centre_eV": -3.08, "lower_mark_eV": -4.4, "upper_mark_eV": -0.9}, "Cr 3d": {"electrons_per_atom": 4.9, "centre_eV": -1.91, "lower_mark_eV": -3.8, "upper_mark_eV": -0.5}, "As 4s": {"electrons_per_atom": 1.6, "centre_eV": -10.93, "lower_mark_eV": -11.4, "upper_mark_eV": -8.2}, "As 4p": {"electrons_per_atom": 3.9, "centre_eV": -2.88, "lower_mark_eV": -4.5, "upper_mark_eV": -0.9}, "O 2p": {"electrons_per_atom": 4.7, "centre_eV": -3.76, "lower_mark_eV": -4.6, "upper_mark_eV": -2.7}}, "states_at_the_fermi_level_per_eV_per_atom": 0.51, "mean_states_per_eV_per_atom_in_ranges_from_the_fermi_level": {"−1.5 to 0 eV": 0.55, "−0.3 to 0 eV": 0.47, "0 to 0.3 eV": 0.42, "0 to 1.5 eV": 0.17}, "shares_at_the_fermi_level_percent": {"Cr 3d": 59, "As 4p": 29, "La 5d": 5, "La 4f": 2, "O 2p": 1, "As 4s": 1, "the rest": 4}, "states_at_the_fermi_level_per_eV_per_atom_of_its_element": {"La 5d": 0.094, "La 4f": 0.034, "Cr 3d": 1.19, "As 4s": 0.015, "As 4p": 0.58, "O 2p": 0.03}}, "structure": {"origin_choice": 2, "cell": {"a": 4.074, "c": 9.11}, "sites": [["La", "2c", 0.25, 0.25, 0.3658], ["Cr", "2a", 0.75, 0.25, 0], ["As", "2c", 0.25, 0.25, 0.8347], ["O", "2b", 0.75, 0.25, 0.5]], "relaxed_in": "r²SCAN", "starting_structure": "a measured one from the Crystallography Open Database"}, "ground_state": {"method": "r²SCAN", "program": "our DFT code", "energy_above_hull_meV_per_atom": 0, "magnetic_order": "antiferromagnetic"}, "notes_on_the_results": {"notes": ["Within 1.5 eV of the Fermi level the density of states, per eV and atom and averaged over about 0.1 eV, is highest (0.96) at −1.25 eV. It stays above half of that from −1.73 to −1.07 eV. Unaveraged, it is under 0.002, as in a gap or a very light band, from about +0.92 to +1.52 eV."]}, "run_times": {"this_property": ["Our DFT code, r²SCAN single point with density of states (16 atoms, 243 k-points, 1,024-point k-mesh for the density of states, spin-polarised): 1.7 min on 16 vCPUs (AMD EPYC)."]}}